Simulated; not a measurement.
{"material": "amorphous Sn₅₇In₂₀Ga₁₄Al₉ oxide", "nominal_atomic_percent": {"Al": 3.23, "Ga": 5.03, "In": 7.18, "O": 64.09, "Sn": 20.47}, "how_its_cells_were_made": "The learned potential PET-MAD-S 1.6 cooled 6 melts of about 103 atoms (starting temperature 3200 to 3900 K) at 70 to 86 K/ps, with its pressure corrected to DFT's, to 45% of their starting temperature, and then to 300 K in a few ps. VASP, in r²SCAN+rVV10 without spin, then relaxed each glass's atoms and volume at 0 K. Springs kept the hot anions from pairing. So fast a quench leaves more disorder than a real glass has, and the composition may really crystallise or unmix.", "cell": "Number 6 of 6. One cell's values scatter about the glass's.", "atoms_in_the_cell": {"Al": 3, "Ga": 5, "In": 8, "O": 66, "Sn": 21}, "structure": {"method": "A learned potential's quench, last relaxed in r²SCAN+rVV10 by our DFT code.", "cubic_cell_side_angstrom": 10.847, "positions_angstrom": {"Al": [[3.77, 6.48, 6.29], [9.33, 7.6, 3.52], [3.17, 5.06, 10.11]], "Ga": [[6.03, 0.92, 5.03], [5.85, 4.61, 2.32], [3.72, 3.6, 5.07], [8.87, 1.06, 3.56], [6.04, 10.48, 8.01]], "In": [[8.32, 6.58, 0.47], [9.13, 8.34, 6.6], [8.67, 4.12, 4.18], [0.18, 8.77, 0.39], [4.97, 7.79, 0.42], [5.68, 1.0, 0.63], [3.46, 1.83, 8.33], [3.41, 6.38, 2.85]], "O": [[9.16, 10.02, 3.37], [10.69, 4.05, 0.72], [4.52, 10.72, 4.73], [8.36, 4.72, 9.93], [7.11, 9.05, 7.65], [10.7, 5.67, 6.83], [10.79, 4.0, 8.68], [5.89, 8.77, 3.64], [2.34, 9.51, 4.12], [6.95, 0.51, 3.54], [9.34, 0.39, 8.55], [9.17, 9.21, 10.61], [8.57, 6.91, 8.02], [10.62, 7.88, 4.95], [10.79, 8.15, 2.45], [4.54, 4.81, 6.19], [7.08, 2.5, 10.73], [5.57, 9.73, 1.31], [8.44, 2.1, 5.06], [8.87, 2.68, 2.63], [0.04, 0.89, 3.97], [8.06, 7.71, 4.87], [2.13, 6.53, 10.45], [0.7, 8.83, 8.2], [7.96, 3.02, 7.82], [9.75, 1.82, 10.71], [4.5, 8.01, 9.24], [6.59, 0.11, 9.67], [3.99, 4.37, 3.36], [0.04, 3.83, 4.79], [3.96, 1.04, 10.22], [2.2, 5.56, 5.68], [3.01, 8.13, 6.83], [9.65, 5.83, 3.51], [4.24, 10.77, 7.56], [2.93, 5.96, 8.16], [5.39, 2.62, 5.28], [6.52, 5.25, 8.16], [1.42, 5.91, 2.99], [5.15, 2.88, 1.67], [5.28, 6.34, 1.93], [3.64, 0.57, 1.99], [1.78, 0.33, 6.36], [2.12, 9.27, 10.37], [10.36, 6.76, 0.17], [4.14, 7.09, 4.61], [6.6, 5.08, 4.0], [2.42, 2.98, 6.62], [7.58, 4.82, 1.5], [0.87, 10.45, 1.51], [5.28, 2.89, 8.21], [4.87, 5.01, 10.38], [6.83, 0.66, 6.67], [3.35, 8.25, 1.81], [1.38, 1.0, 9.25], [10.69, 1.86, 6.93], [2.38, 3.64, 9.29], [8.07, 7.77, 2.2], [5.55, 7.13, 6.56], [2.64, 4.6, 1.02], [6.77, 7.39, 10.3], [9.76, 10.29, 6.3], [8.03, 4.84, 6.07], [1.79, 2.1, 0.87], [7.76, 0.38, 1.27], [2.59, 2.4, 4.06]], "Sn": [[1.52, 4.64, 7.48], [6.49, 7.31, 8.33], [6.28, 3.88, 6.62], [0.87, 5.69, 1.11], [8.5, 0.16, 10.3], [3.22, 9.89, 5.99], [0.63, 2.74, 10.14], [6.21, 7.0, 4.61], [2.4, 0.23, 0.34], [8.72, 1.35, 6.88], [8.72, 3.34, 0.76], [0.41, 5.88, 4.8], [3.19, 2.88, 2.13], [6.32, 3.94, 9.64], [0.33, 10.75, 7.75], [9.02, 4.91, 7.9], [7.34, 9.62, 2.45], [0.96, 2.1, 5.26], [4.14, 9.68, 2.96], [2.49, 7.95, 8.85], [0.44, 9.82, 3.43]]}}, "density": {"method": "The volume that VASP's r²SCAN+rVV10 gave after the learned potential's quench.", "known_error": "It was 4% from the measured density (root mean square) in 45 oxide glasses and dense films.", "g_per_cm3": 6.37}, "thermal_conductivity": {"method": "Calculated by the harmonic theory of Allen and Feldman, in r²SCAN+rVV10 without spin, by our plane-wave PAW DFT code. That relaxed the cell's atoms again at its volume, to 0.003 eV/Å, and found its force constants by perturbation theory, at 500 eV and Γ. They were interpolated to 4×4×4 wavevectors, with the long-ranged forces of the Born charges. A mode's diffusivity sums its couplings to the others by the heat flux, and we gave that sum's delta function a Gaussian's standard deviation of 1.1 meV, which is four spacings of the lower half of the modes. The modes have Bose–Einstein statistics, and the structure is frozen at every temperature. Anharmonicity, the long free paths of sound waves, any electrons' heat and a film's interfaces are left out.", "known_error": "It usually reads low, and it failed its check on films. For about 55 bulk oxide glasses at room temperature, it gave a median 0.8 of the measured value, and 0.65 to 1.1 for eight in ten. About a quarter of those were measured as diffusivities, which we multiplied by our own heat capacities. For 19 oxide and nitride films the median was 0.8 too, but that range was 0.5 to 1.6, and it predicted the changes between one laboratory's films no better than assuming none. In–Zn and In–Ga–Zn oxides read 0.45 to 0.75, and no oxide of Hf or Zr could be checked. Other temperatures are nearly unchecked, and the cold values can be much lower still, as Si₃N₄'s was at 100 K.", "at_300_k_w_per_m_k": 0.812, "along_x_y_and_z_at_300_k_w_per_m_k": [0.824, 0.806, 0.807], "by_temperature_w_per_m_k": {"100 K": 0.428, "150 K": 0.577, "200 K": 0.683, "250 K": 0.758, "300 K": 0.812, "400 K": 0.879, "500 K": 0.916, "600 K": 0.939}}, "dielectric_response": {"method": "Perturbation theory in r²SCAN+rVV10 by our DFT code, on a shifted 2×2×2 mesh, with the ions' part from the harmonic modes at Γ. One soft mode can dominate that part in a cell.", "known_error": "These weren't themselves checked against measurements. In 356 oxide cells both constants were a median 2% above those of a method in VASP, whose static constant erred by about 25% against measured oxides. That one was 1.6 to 1.8 times too high for five of nine films with much La or Zr, and only 0.4 to 0.6 of the four highest measured constants, those of Nb₂O₅, SrTa₂O₆, LaLuO₃ and a bismuth borate.", "electronic_dielectric_constant": 4.2, "static_dielectric_constant": 14.1, "mean_born_charges_e": {"Al": 3.0, "Ga": 3.11, "In": 3.37, "O": -2.08, "Sn": 4.09}}, "run_times": ["r²SCAN+rVV10 relaxation, perturbation theory with a field and Allen–Feldman sums in our DFT code (103 atoms): 529 s on 16 vCPUs (AMD EPYC)."]}